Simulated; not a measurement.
{"material": "amorphous Si₀.₆Zn₀.₄O₁.₆ on monolayer WSe₂", "family": "amorphous insulators on monolayer channels", "design": {"channel": "WSe2", "host": "Si", "guest": "Zn", "share": 0.4, "nitrogen": 0}, "what": "one periodic stack of amorphous Si₀.₆Zn₀.₄O₁.₆ and monolayer WSe₂, with two interfaces", "formula": "W12Zn22H8O92Se24Si33", "method": "A stack is periodic, with one perfect trigonal prismatic sheet of 12 formula units between the two faces of a film of the insulator. The film was melted and quenched alone by the learned potential PET-MAD, with every mass set to 25 u, and four hydrogens on each face, which extra anions balance (two H₂O in an oxide). Restraints kept it within 21 Å, the anions apart, and each hydrogen on an anion near its face. That potential, with D3's dispersion, laid the sheet on the film and set the stack's height. Then r²SCAN+rVV10 relaxed its atoms for up to about eight steps at Γ, and r²SCAN at one other k-point lined up the sheet and the film's middle by the potentials at their atoms. The insulator's edges are medians over 6 cells of the glass alone, which PET-MAD quenched and r²SCAN relaxed. They are from PBE0 with 1/ε∞ of exact exchange, in one snapshot of PET-MAD's zero-point and 300 K vibrations. The sheet is cut from the 2H crystal, as r²SCAN+rVV10 relaxes that. Its edges are the free sheet's in HSE06, each moved as spin–orbit coupling moves r²SCAN's. The code is our DFT code, but for the crystal, the spin–orbit shifts and the glass's ε∞, which are VASP's. VASP is version 6.6.1, in our patched build r9 for the channel, and its unpatched build for the permittivity. Stacks and cells of the glass are tested by their structures, with limits of our own, and those that fail are left out of the means. A stack fails if its film flew apart in the melt, if its film is polarised, if it holds a molecule of N₂, or if it partly crystallised. A cell of the glass fails for either of the last two reasons, and also counts as partly crystallised if neighbouring cations' bond-order vectors q₆ overlap by over 0.5 on average. One with a bond between two anions is also run in r²SCAN on 2×2×2 k-points, and fails unless it has a gap of at least 0.5 eV there. Any that fail several tests are counted under only one. The method's own check against measurements was made without these tests. A film counts as polarised if its ions' formal charges, such as −2 for O, add up to a dipole of over 15 e Å, or if its potential varies by over 1 eV with depth. That potential is r²SCAN's at the atoms, less the bulk glass's, averaged over each of six layers 3 Å deep, and without the part that the two surfaces share in the median of this design's films.", "check_against_measurements": {"summary": "This method failed its check, against 20 barriers for holes by photoemission on MoS₂ and WS₂ of one or more layers. A change of insulator was 1.31 eV off (root mean square), where 0.5 was allowed and predicting no change gives 1.28. The values were 1.0 eV off, and the worst, one each of TiO₂ and ZnO, 2.5 eV. Three changes of channel on silica were 0.95 eV off, against 0.57. Six conduction edges by internal photoemission were from 0.4 eV too low to 1.4 eV too high. These figures are from before hydrogen was tethered to the anions in the melt. The channel's gap, which the barrier for electrons subtracts, is unchecked, as are the density, the permittivity and the bonds.", "properties": {}}, "caveats": ["A stack has a gap if r²SCAN gives it over 0.3 eV at its one k-point. The others are averaged in, and the mean is unsound if they are the majority.", "By our own rule, a cell is partly crystallised if its cations' strongest Bragg peak is over half a perfect crystal's. Glassy ones have 0.15 to 0.4 of it, and some lie between.", "The hybrid's gaps of these glasses can miss those of real films by about 2 eV either way. Silica's is 9.9 eV against a measured 8.9 (Afanas'ev and Stesmans, 2000).", "The quick quench leaves defects in some films, such as molecules of water, or silicon with under four anions."], "caution": "Some of these results are doubtful; see the notes after them.", "against_photoemission": "This very pair wasn't compared. In the check's SiO₂ on multilayer WSe₂, the insulator's conduction edge over the channel's valence edge is 0.41 eV below one group's measured value. This design may miss by another amount.", "this_stack": {"electron_barrier_ev": 1.625, "hole_barrier_ev": 3.633, "r2scan_gap_at_one_k_point_ev": 2.258}, "mean_of_all_stacks": {"electron_barrier_ev": 1.449, "hole_barrier_ev": 3.807, "percent_with_a_gap": 100.0}, "stacks_in_the_mean": "11 of 16", "partly_crystallised": false, "strongest_bragg_peak_of_the_cations": 0.185, "closest_pair_across_without_hydrogen": {"atoms": "Se–Zn", "angstrom": 2.98}, "hydrogens_on_no_anion": 0, "oxygens_with_two_or_more_hydrogens": 0, "silicons_with_under_four_anions": 0, "quench_ps": 15.0, "structure_from_learned_potential": {"lattice_angstrom": [[11.424, 0.0, 0.0], [-5.712, 9.894, 0.0], [0.0, 0.0, 27.33]], "sites_fractional": [["W", 0.1555, 0.6641, 0.0649], ["Se", 0.8226, 0.3304, 0.0057], ["Se", 0.8233, 0.3316, 0.1271], ["W", 0.3214, 0.9982, 0.0654], ["Se", 0.9882, 0.6637, 0.0044], ["Se", 0.9901, 0.665, 0.1264], ["W", 0.1554, 0.1652, 0.0657], ["Se", 0.8226, 0.8316, 0.0046], ["Se", 0.823, 0.8315, 0.1263], ["W", 0.3223, 0.4983, 0.0653], ["Se", 0.989, 0.1649, 0.005], ["Se", 0.9892, 0.1655, 0.1263], ["W", 0.4894, 0.8312, 0.0652], ["Se", 0.1559, 0.4974, 0.0042], ["Se", 0.1567, 0.4993, 0.1263], ["W", 0.4885, 0.3324, 0.0667], ["Se", 0.1546, 0.9978, 0.005], ["Se", 0.1552, 0.9976, 0.1261], ["W", 0.6562, 0.6643, 0.0656], ["Se", 0.3229, 0.3315, 0.005], ["Se", 0.3209, 0.3323, 0.1268], ["W", 0.8229, 0.9985, 0.0658], ["Se", 0.4901, 0.6645, 0.0043], ["Se", 0.4894, 0.6647, 0.1258], ["W", 0.6563, 0.1648, 0.0663], ["Se", 0.3233, 0.8322, 0.0044], ["Se", 0.3213, 0.8313, 0.1253], ["W", 0.8227, 0.4975, 0.0661], ["Se", 0.4895, 0.1671, 0.0061], ["Se", 0.4881, 0.164, 0.1267], ["W", 0.9889, 0.8309, 0.0655], ["Se", 0.6551, 0.4959, 0.0058], ["Se", 0.6567, 0.4991, 0.1271], ["W", 0.9899, 0.332, 0.0658], ["Se", 0.6566, 0.999, 0.005], ["Se", 0.6554, 0.9971, 0.1265], ["Si", 0.5796, 0.3326, 0.6893], ["O", 0.8886, 0.2831, 0.4406], ["Zn", 0.2317, 0.69, 0.3662], ["O", 0.3359, 0.1979, 0.234], ["O", 0.9889, 0.3878, 0.6099], ["Si", 0.94, 0.8191, 0.635], ["O", 0.24, 0.7228, 0.7946], ["O", 0.0575, 0.9951, 0.3127], ["O", 0.0339, 0.2061, 0.2973], ["O", 0.2635, 0.141, 0.9073], ["O", 0.6539, 0.207, 0.8205], ["Si", 0.5776, 0.1002, 0.6327], ["O", 0.8194, 0.9592, 0.2759], ["Si", 0.8561, 0.9123, 0.5485], ["O", 0.4362, 0.7979, 0.2207], ["O", 0.7968, 0.091, 0.7286], ["O", 0.1449, 0.2882, 0.5782], ["Zn", 0.8031, 0.8899, 0.7187], ["O", 0.2213, 0.4469, 0.6544], ["O", 0.2778, 0.645, 0.2912], ["Si", 0.6146, 0.7013, 0.6029], ["O", 0.218, 0.5417, 0.5649], ["Zn", 0.6944, 0.6977, 0.8698], ["O", 0.4959, 0.3366, 0.8149], ["Zn", 0.3895, 0.9794, 0.3366], ["Si", 0.0873, 0.1845, 0.5331], ["O", 0.7254, 0.4488, 0.6688], ["Zn", 0.6719, 0.0787, 0.7739], ["O", 0.9641, 0.6094, 0.8707], ["O", 0.6359, 0.1485, 0.4672], ["Si", 0.9424, 0.5426, 0.3305], ["O", 0.6589, 0.8373, 0.42], ["Si", 0.4691, 0.8118, 0.6658], ["O", 0.5783, 0.3905, 0.2787], ["O", 0.4886, 0.8825, 0.313], ["O", 0.9863, 0.6556, 0.2884], ["O", 0.4853, 0.3378, 0.4777], ["O", 0.414, 0.0248, 0.4139], ["O", 0.3584, 0.0344, 0.8179], ["Si", 0.9495, 0.1455, 0.7501], ["O", 0.7351, 0.2001, 0.6204], ["O", 0.6322, 0.7486, 0.7473], ["Si", 0.982, 0.0543, 0.2771], ["O", 0.8091, 0.815, 0.6575], ["Zn", 0.4905, 0.6926, 0.4423], ["O", 0.2097, 0.128, 0.407], ["O", 0.6914, 0.6466, 0.3383], ["Zn", 0.1702, 0.2035, 0.3511], ["O", 0.2545, 0.8485, 0.8828], ["O", 0.8359, 0.2757, 0.5327], ["Zn", 0.1091, 0.7514, 0.8293], ["Si", 0.9541, 0.2214, 0.8631], ["Zn", 0.5172, 0.509, 0.3081], ["O", 0.3281, 0.4732, 0.7445], ["O", 0.9402, 0.1999, 0.8052], ["O", 0.9192, 0.6692, 0.6294], ["O", 0.6634, 0.5505, 0.4264], ["Zn", 0.3272, 0.8429, 0.4597], ["O", 0.2706, 0.057, 0.7291], ["O", 0.2249, 0.8778, 0.5772], ["O", 0.3773, 0.7888, 0.5293], ["Zn", 0.0624, 0.8349, 0.3093], ["O", 0.7411, 0.8523, 0.8361], ["Si", 0.7933, 0.5012, 0.8697], ["O", 0.0664, 0.9072, 0.671], ["O", 0.645, 0.1082, 0.37], ["Si", 0.6222, 0.3275, 0.7961], ["Zn", 0.1929, 0.9575, 0.4095], ["O", 0.847, 0.3818, 0.3152], ["O", 0.6189, 0.2832, 0.7403], ["O", 0.5534, 0.8972, 0.8023], ["Zn", 0.657, 0.285, 0.3218], ["O", 0.1835, 0.7842, 0.7074], ["Zn", 0.9924, 0.3292, 0.3331], ["O", 0.4938, 0.0202, 0.584], ["Si", 0.8172, 0.8932, 0.4367], ["Zn", 0.3738, 0.0694, 0.8913], ["Zn", 0.3063, 0.2161, 0.4633], ["Zn", 0.1542, 0.9364, 0.5282], ["Zn", 0.4145, 0.448, 0.8032], ["O", 0.6661, 0.5906, 0.6038], ["O", 0.0694, 0.2783, 0.7233], ["O", 0.5472, 0.0951, 0.9051], ["O", 0.4922, 0.4034, 0.6976], ["Si", 0.6201, 0.399, 0.447], ["Si", 0.989, 0.2206, 0.435], ["O", 0.5211, 0.1941, 0.6558], ["Zn", 0.717, 0.7939, 0.3002], ["Zn", 0.5112, 0.5753, 0.7109], ["O", 0.1955, 0.1403, 0.8135], ["Si", 0.7817, 0.2828, 0.4796], ["O", 0.7116, 0.8437, 0.575], ["O", 0.038, 0.0589, 0.221], ["O", 0.28, 0.3612, 0.8622], ["Si", 0.1494, 0.9026, 0.7168], ["O", 0.5082, 0.6359, 0.8302], ["O", 0.2063, 0.8503, 0.3527], ["O", 0.391, 0.7698, 0.4075], ["O", 0.8994, 0.0541, 0.4284], ["Si", 0.2427, 0.0439, 0.7881], ["O", 0.7612, 0.4693, 0.8119], ["Si", 0.8386, 0.3289, 0.5876], ["Si", 0.2366, 0.6952, 0.7363], ["O", 0.1803, 0.1182, 0.5202], ["O", 0.9309, 0.0739, 0.5467], ["Si", 0.4262, 0.26, 0.2843], ["Si", 0.4365, 0.7535, 0.2772], ["O", 0.0681, 0.5303, 0.3531], ["Si", 0.191, 0.4284, 0.7132], ["O", 0.5213, 0.676, 0.2851], ["Si", 0.6044, 0.7828, 0.8029], ["O", 0.792, 0.4419, 0.5813], ["O", 0.39, 0.7487, 0.7166], ["O", 0.5965, 0.2951, 0.3992], ["O", 0.7504, 0.3594, 0.8974], ["O", 0.5608, 0.9765, 0.6698], ["O", 0.3617, 0.7783, 0.6228], ["Si", 0.776, 0.6466, 0.3861], ["O", 0.7534, 0.4084, 0.4736], ["Si", 0.7723, 0.5385, 0.6199], ["O", 0.866, 0.8045, 0.4039], ["O", 0.0312, 0.3819, 0.8775], ["Si", 0.1422, 0.4162, 0.6025], ["O", 0.8306, 0.8551, 0.4928], ["O", 0.8027, 0.1599, 0.8862], ["O", 0.0413, 0.1544, 0.8843], ["Zn", 0.3914, 0.8803, 0.8267], ["O", 0.1082, 0.8821, 0.7794], ["Si", 0.57, 0.141, 0.4135], ["Si", 0.3599, 0.6313, 0.5369], ["O", 0.3617, 0.5763, 0.4834], ["O", 0.7287, 0.5764, 0.8979], ["Si", 0.6857, 0.2008, 0.8804], ["O", 0.1748, 0.862, 0.4684], ["Si", 0.1939, 0.1907, 0.869], ["O", 0.4641, 0.1498, 0.3062], ["O", 0.0834, 0.2599, 0.4833], ["O", 0.481, 0.6352, 0.5685], ["O", 0.078, 0.2892, 0.3875], ["O", 0.9709, 0.0183, 0.7467], ["Zn", 0.5761, 0.9159, 0.3771], ["O", 0.1405, 0.5367, 0.7264], ["O", 0.5486, 0.7253, 0.6546], ["O", 0.3508, 0.3215, 0.3177], ["Si", 0.358, 0.8709, 0.5779], ["O", 0.9615, 0.8769, 0.5775], ["O", 0.8705, 0.5831, 0.3746], ["H", 0.1359, 0.1112, 0.2205], ["H", 0.5173, 0.8762, 0.2092], ["H", 0.2043, 0.6427, 0.2729], ["H", 0.3766, 0.1658, 0.2105], ["H", 0.3269, 0.4087, 0.8915], ["H", 0.1217, 0.4322, 0.8647], ["H", 0.995, 0.6277, 0.9044], ["H", 0.2524, 0.7999, 0.912]]}, "structure_after_r2scan": {"lattice_angstrom": [[11.424, 0.0, 0.0], [-5.712, 9.894, 0.0], [0.0, 0.0, 27.33]], "sites_fractional": [["W", 0.0773, 0.5956, 0.0633], ["Se", 0.7449, 0.2622, 0.0031], ["Se", 0.745, 0.2637, 0.1247], ["W", 0.2425, 0.9292, 0.0632], ["Se", 0.9115, 0.596, 0.0019], ["Se", 0.9111, 0.5974, 0.124], ["W", 0.0776, 0.0968, 0.0631], ["Se", 0.7448, 0.764, 0.0012], ["Se", 0.745, 0.7631, 0.1235], ["W", 0.2447, 0.4308, 0.0637], ["Se", 0.9117, 0.0974, 0.0018], ["Se", 0.911, 0.0957, 0.1245], ["W", 0.412, 0.7631, 0.0631], ["Se", 0.0779, 0.4292, 0.0024], ["Se", 0.0778, 0.4301, 0.125], ["W", 0.4109, 0.2644, 0.0635], ["Se", 0.0781, 0.9308, 0.0013], ["Se", 0.0767, 0.9297, 0.1242], ["W", 0.5784, 0.596, 0.0625], ["Se", 0.2446, 0.2654, 0.0027], ["Se", 0.2438, 0.2637, 0.1246], ["W", 0.7454, 0.9306, 0.0627], ["Se", 0.4109, 0.5958, 0.0018], ["Se", 0.4132, 0.5972, 0.1243], ["W", 0.5783, 0.0966, 0.0635], ["Se", 0.2446, 0.7626, 0.0026], ["Se", 0.244, 0.7628, 0.124], ["W", 0.7441, 0.4298, 0.0631], ["Se", 0.4106, 0.0965, 0.0032], ["Se", 0.4102, 0.096, 0.1243], ["W", 0.9119, 0.7637, 0.0624], ["Se", 0.5771, 0.4283, 0.0015], ["Se", 0.5783, 0.4309, 0.1245], ["W", 0.9117, 0.2628, 0.0637], ["Se", 0.5783, 0.9307, 0.0018], ["Se", 0.5796, 0.9303, 0.1237], ["Si", 0.5971, 0.3486, 0.6893], ["O", 0.905, 0.3, 0.4411], ["Zn", 0.2462, 0.7074, 0.3674], ["O", 0.357, 0.219, 0.2337], ["O", 0.0083, 0.4039, 0.6103], ["Si", 0.9616, 0.8366, 0.6364], ["O", 0.261, 0.7378, 0.7956], ["O", 0.0816, 0.0152, 0.3099], ["O", 0.046, 0.221, 0.3006], ["O", 0.273, 0.1437, 0.9084], ["O", 0.6715, 0.2226, 0.8203], ["Si", 0.597, 0.1167, 0.633], ["O", 0.8424, 0.9734, 0.2726], ["Si", 0.8763, 0.9299, 0.55], ["O", 0.42, 0.7969, 0.2229], ["O", 0.8166, 0.1066, 0.7314], ["O", 0.1662, 0.3066, 0.5789], ["Zn", 0.8229, 0.9048, 0.7211], ["O", 0.2432, 0.4675, 0.6545], ["O", 0.3004, 0.6549, 0.2993], ["Si", 0.6319, 0.7159, 0.603], ["O", 0.2363, 0.5595, 0.5652], ["Zn", 0.7191, 0.715, 0.871], ["O", 0.5106, 0.3491, 0.8143], ["Zn", 0.4091, 0.9927, 0.3358], ["Si", 0.1054, 0.2016, 0.5342], ["O", 0.7443, 0.4671, 0.6703], ["Zn", 0.6892, 0.092, 0.7756], ["O", 0.9847, 0.6199, 0.8685], ["O", 0.6525, 0.1657, 0.4675], ["Si", 0.9549, 0.5588, 0.332], ["O", 0.6763, 0.8585, 0.4227], ["Si", 0.4891, 0.8283, 0.6662], ["O", 0.5961, 0.407, 0.2811], ["O", 0.5096, 0.8955, 0.3129], ["O", 0.9968, 0.6708, 0.2897], ["O", 0.5012, 0.3515, 0.4788], ["O", 0.43, 0.0424, 0.4145], ["O", 0.378, 0.0493, 0.8197], ["Si", 0.9719, 0.1632, 0.7507], ["O", 0.755, 0.2161, 0.6212], ["O", 0.6508, 0.762, 0.7482], ["Si", 0.0038, 0.0753, 0.2758], ["O", 0.8323, 0.8326, 0.6599], ["Zn", 0.5073, 0.7123, 0.4433], ["O", 0.2242, 0.1462, 0.4076], ["O", 0.7018, 0.6664, 0.3402], ["Zn", 0.1868, 0.2232, 0.3515], ["O", 0.2762, 0.862, 0.8839], ["O", 0.8522, 0.2916, 0.5332], ["Zn", 0.1315, 0.77, 0.8303], ["Si", 0.9762, 0.2411, 0.8632], ["Zn", 0.5327, 0.5271, 0.3074], ["O", 0.3459, 0.4871, 0.7453], ["O", 0.9751, 0.225, 0.8053], ["O", 0.9392, 0.6859, 0.6304], ["O", 0.6771, 0.5671, 0.4278], ["Zn", 0.3439, 0.861, 0.4595], ["O", 0.2933, 0.0749, 0.7306], ["O", 0.2452, 0.8942, 0.5769], ["O", 0.3974, 0.8054, 0.5295], ["Zn", 0.0797, 0.8518, 0.3085], ["O", 0.7604, 0.866, 0.8363], ["Si", 0.8134, 0.5158, 0.8691], ["O", 0.0904, 0.9246, 0.6716], ["O", 0.6596, 0.1241, 0.3703], ["Si", 0.638, 0.3413, 0.796], ["Zn", 0.214, 0.9782, 0.4085], ["O", 0.8618, 0.3973, 0.3168], ["O", 0.6352, 0.2982, 0.7401], ["O", 0.5717, 0.9104, 0.8029], ["Zn", 0.6719, 0.3027, 0.3228], ["O", 0.2056, 0.8017, 0.7087], ["Zn", 0.0044, 0.3451, 0.3358], ["O", 0.5142, 0.0364, 0.5841], ["Si", 0.835, 0.9123, 0.438], ["Zn", 0.3926, 0.0822, 0.8942], ["Zn", 0.3225, 0.2332, 0.4634], ["Zn", 0.1729, 0.9535, 0.5285], ["Zn", 0.4303, 0.4621, 0.8051], ["O", 0.6861, 0.6076, 0.6045], ["O", 0.0878, 0.2929, 0.7209], ["O", 0.5685, 0.112, 0.9052], ["O", 0.5093, 0.4195, 0.6968], ["Si", 0.6362, 0.4159, 0.4479], ["Si", 0.0072, 0.2394, 0.4361], ["O", 0.5405, 0.2113, 0.6553], ["Zn", 0.737, 0.809, 0.2968], ["Zn", 0.5295, 0.5905, 0.712], ["O", 0.2146, 0.1564, 0.815], ["Si", 0.7983, 0.2999, 0.4801], ["O", 0.7313, 0.8597, 0.5765], ["O", 0.0648, 0.0968, 0.22], ["O", 0.3013, 0.3744, 0.8648], ["Si", 0.1721, 0.9206, 0.7181], ["O", 0.5258, 0.6497, 0.8312], ["O", 0.224, 0.8685, 0.3523], ["O", 0.4081, 0.7876, 0.4083], ["O", 0.9189, 0.073, 0.4292], ["Si", 0.2642, 0.0616, 0.7898], ["O", 0.776, 0.4838, 0.8115], ["Si", 0.8576, 0.345, 0.5883], ["Si", 0.2572, 0.7108, 0.7373], ["O", 0.1963, 0.1337, 0.5206], ["O", 0.9497, 0.0916, 0.5491], ["Si", 0.4428, 0.2767, 0.2849], ["Si", 0.4516, 0.7646, 0.2775], ["O", 0.0804, 0.5481, 0.3554], ["Si", 0.2101, 0.4441, 0.7132], ["O", 0.5434, 0.6933, 0.2796], ["Si", 0.6222, 0.7956, 0.804], ["O", 0.8107, 0.4578, 0.5827], ["O", 0.41, 0.7638, 0.7169], ["O", 0.6131, 0.3126, 0.4], ["O", 0.7759, 0.3756, 0.8966], ["O", 0.5795, 0.9932, 0.6704], ["O", 0.382, 0.795, 0.623], ["Si", 0.7878, 0.6638, 0.387], ["O", 0.7701, 0.4256, 0.4742], ["Si", 0.7921, 0.5555, 0.6211], ["O", 0.8802, 0.8215, 0.405], ["O", 0.0482, 0.4022, 0.8773], ["Si", 0.1622, 0.4342, 0.6029], ["O", 0.8515, 0.8752, 0.494], ["O", 0.8217, 0.173, 0.8836], ["O", 0.0611, 0.1747, 0.8866], ["Zn", 0.4124, 0.8956, 0.829], ["O", 0.1292, 0.8995, 0.7803], ["Si", 0.5859, 0.1583, 0.414], ["Si", 0.378, 0.6473, 0.5369], ["O", 0.3795, 0.5911, 0.4837], ["O", 0.7477, 0.5891, 0.8981], ["Si", 0.7065, 0.2168, 0.8802], ["O", 0.193, 0.8816, 0.4682], ["Si", 0.2115, 0.2041, 0.8712], ["O", 0.4774, 0.165, 0.3075], ["O", 0.0997, 0.2776, 0.4849], ["O", 0.4992, 0.6506, 0.5685], ["O", 0.0979, 0.3109, 0.3893], ["O", 0.9921, 0.0349, 0.7475], ["Zn", 0.5942, 0.932, 0.3774], ["O", 0.1599, 0.5524, 0.727], ["O", 0.5689, 0.7421, 0.6549], ["O", 0.3663, 0.3394, 0.3172], ["Si", 0.3783, 0.8872, 0.578], ["O", 0.9811, 0.8935, 0.5788], ["O", 0.8799, 0.598, 0.3752], ["H", 0.1628, 0.1468, 0.2202], ["H", 0.4942, 0.8602, 0.2027], ["H", 0.2234, 0.6247, 0.2779], ["H", 0.3875, 0.1735, 0.2118], ["H", 0.3462, 0.4247, 0.8941], ["H", 0.1391, 0.4525, 0.8651], ["H", 0.0221, 0.607, 0.8986], ["H", 0.2685, 0.8124, 0.9137]]}, "definitions": "The barrier for holes is the channel's valence edge less the insulator's, and that for electrons is the insulator's conduction edge less the channel's. By our own rule, the glass's valence edge passes over one filled level for every 20 anions, which in oxides usually puts it 0.2 to 0.7 eV under the highest, and with nitrogen can put it further. Its conduction edge passes over up to as many empty levels that are spread over fewer than ten atoms.", "notes_on_the_results": {"caveats": ["The barriers rest on the dipoles of the film's faces, which the potential and the assumed amount of hydrogen set, and the standard errors leave that out. The potential feels no long-range field, and nothing keeps a film unpolarised. So a stack's barriers are for the film's middle, between faces whose own can differ by up to 1 eV in the stacks that count. An insulator that is grown on a sheet may meet it quite differently, and its screening of the sheet's gap isn't included."]}, "run_times": ["r²SCAN and HSE06 on the channel in our DFT code, 2 runs (3 to 12 atoms): 24 to 45 s each on 16 vCPUs (AMD EPYC, Intel Xeon).", "melt, quench and vibrations of the glass with PET-MAD, 6 runs (122 atoms): 2,697 to 2,878 s each on 4 vCPUs (AMD EPYC).", "r²SCAN relaxation of the glass in our DFT code, 6 runs (122 atoms): 126 to 571 s each on 16 vCPUs (AMD EPYC).", "levels of the glass in our DFT code, once with HSE06 and twice with dielectric-dependent PBE0, 6 runs (122 atoms): 327 to 567 s each on 16 vCPUs (AMD EPYC, Intel Xeon).", "melt and quench of the film with PET-MAD, 16 runs (155 atoms): 1,751 to 3,048 s each on 4 vCPUs (AMD EPYC).", "relaxation of the sheet on the film with PET-MAD and D3, 16 runs (191 atoms): 225 to 1,065 s each on 4 vCPUs (AMD EPYC).", "r²SCAN+rVV10 relaxation of the stack in our DFT code, 16 runs (191 atoms): 89 to 260 s each on 16 vCPUs (AMD EPYC, Intel Xeon)."]}